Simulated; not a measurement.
{"material": "amorphous Al₈₆Hf₁₄ oxide", "nominal_atomic_percent": {"Al": 33.46, "Hf": 5.45, "O": 61.09}, "how_its_cells_were_made": "The learned potential PET-MAD-S 1.6 cooled 6 melts of about 102 atoms (starting temperature 3000 to 3700 K) at 67 to 81 K/ps, with its pressure corrected to DFT's, to 45% of their starting temperature, and then to 300 K in a few ps. VASP, in r²SCAN+rVV10 without spin, then relaxed each glass's atoms and volume at 0 K. Springs kept the hot anions from pairing. So fast a quench leaves more disorder than a real glass has, and the composition may really crystallise or unmix.", "cell": "Number 3 of 6. One cell's values scatter about the glass's.", "atoms_in_the_cell": {"Al": 34, "Hf": 6, "O": 63}, "structure": {"method": "A learned potential's quench, last relaxed in r²SCAN+rVV10 by our DFT code.", "cubic_cell_side_angstrom": 10.398, "positions_angstrom": {"Al": [[0.55, 2.5, 7.92], [0.49, 5.61, 8.03], [6.85, 9.4, 7.57], [2.76, 4.7, 9.71], [8.36, 2.57, 8.65], [7.27, 7.79, 4.64], [4.48, 6.54, 4.33], [9.9, 1.28, 3.75], [4.64, 8.84, 2.28], [2.05, 0.68, 5.7], [10.02, 7.0, 5.19], [9.5, 8.45, 2.66], [1.75, 8.38, 7.46], [1.88, 3.4, 2.36], [4.5, 1.28, 3.47], [9.63, 9.8, 6.35], [7.09, 10.33, 3.16], [1.95, 7.64, 2.88], [7.73, 6.14, 8.74], [4.28, 10.11, 7.49], [0.15, 10.33, 9.46], [2.93, 3.42, 7.07], [4.35, 3.57, 1.54], [2.59, 7.23, 0.1], [9.42, 3.7, 2.54], [5.18, 6.54, 0.79], [2.38, 6.29, 5.83], [8.62, 1.03, 0.87], [7.04, 4.76, 4.24], [9.3, 3.93, 5.74], [3.07, 10.05, 10.02], [5.36, 7.26, 7.1], [4.24, 3.59, 4.78], [1.46, 0.1, 2.11]], "Hf": [[10.24, 6.05, 0.75], [5.63, 1.09, 10.4], [6.83, 1.67, 5.85], [7.13, 4.23, 0.68], [7.52, 8.64, 0.07], [5.69, 3.9, 8.1]], "O": [[7.15, 0.2, 1.42], [3.66, 7.39, 1.65], [7.89, 8.79, 3.3], [1.5, 0.16, 0.26], [5.62, 0.24, 6.54], [0.15, 7.28, 3.48], [1.92, 1.93, 7.01], [8.05, 0.93, 4.28], [5.57, 7.65, 3.66], [1.94, 6.54, 7.64], [10.05, 1.63, 9.14], [0.29, 9.48, 7.88], [1.19, 7.73, 5.79], [9.31, 1.97, 2.12], [2.75, 6.52, 3.99], [4.27, 10.04, 0.86], [7.54, 3.74, 5.61], [0.6, 4.6, 2.3], [7.68, 7.96, 8.59], [3.23, 1.37, 4.67], [4.01, 0.72, 8.96], [3.45, 3.61, 3.15], [4.07, 6.85, 6.05], [5.4, 4.98, 1.65], [3.93, 6.11, 9.96], [6.56, 8.16, 6.18], [9.13, 4.4, 0.8], [6.82, 2.23, 7.84], [6.21, 5.84, 7.7], [2.74, 9.75, 6.72], [4.68, 3.09, 6.49], [9.03, 8.36, 5.58], [5.02, 8.64, 8.1], [5.36, 10.16, 3.35], [2.57, 9.34, 2.89], [7.66, 4.11, 2.73], [5.45, 3.23, 10.14], [2.75, 3.65, 0.75], [0.29, 0.48, 5.31], [6.88, 6.15, 10.36], [1.21, 7.61, 1.25], [10.23, 10.05, 2.71], [8.96, 7.58, 1.19], [2.7, 4.47, 5.69], [4.89, 1.92, 1.81], [9.87, 3.13, 4.28], [1.47, 5.84, 10.01], [9.55, 6.14, 9.06], [2.47, 8.56, 9.26], [6.69, 10.17, 9.3], [9.2, 9.97, 0.07], [8.07, 6.2, 4.52], [7.72, 4.27, 8.92], [1.29, 4.02, 8.3], [5.32, 5.01, 4.5], [5.92, 8.15, 1.11], [3.72, 3.97, 8.49], [10.12, 5.46, 6.27], [8.16, 0.15, 6.94], [9.44, 2.92, 7.17], [7.7, 2.18, 10.33], [5.61, 2.34, 4.32], [1.37, 1.74, 2.71]]}}, "density": {"method": "The volume that VASP's r²SCAN+rVV10 gave after the learned potential's quench.", "known_error": "It was 4% from the measured density (root mean square) in 45 oxide glasses and dense films.", "g_per_cm3": 4.43}, "thermal_conductivity": {"method": "Calculated by the harmonic theory of Allen and Feldman, in r²SCAN+rVV10 without spin, by our plane-wave PAW DFT code. That relaxed the cell's atoms again at its volume, to 0.003 eV/Å, and found its force constants by perturbation theory, at 500 eV and Γ. They were interpolated to 4×4×4 wavevectors, with the long-ranged forces of the Born charges. A mode's diffusivity sums its couplings to the others by the heat flux, and we gave that sum's delta function a Gaussian's standard deviation of 1.4 meV, which is four spacings of the lower half of the modes. The modes have Bose–Einstein statistics, and the structure is frozen at every temperature. Anharmonicity, the long free paths of sound waves, any electrons' heat and a film's interfaces are left out.", "known_error": "It usually reads low, and it failed its check on films. For about 55 bulk oxide glasses at room temperature, it gave a median 0.8 of the measured value, and 0.65 to 1.1 for eight in ten. About a quarter of those were measured as diffusivities, which we multiplied by our own heat capacities. For 19 oxide and nitride films the median was 0.8 too, but that range was 0.5 to 1.6, and it predicted the changes between one laboratory's films no better than assuming none. In–Zn and In–Ga–Zn oxides read 0.45 to 0.75, and no oxide of Hf or Zr could be checked. Other temperatures are nearly unchecked, and the cold values can be much lower still, as Si₃N₄'s was at 100 K.", "at_300_k_w_per_m_k": 1.24, "along_x_y_and_z_at_300_k_w_per_m_k": [1.33, 1.18, 1.21], "by_temperature_w_per_m_k": {"100 K": 0.463, "150 K": 0.74, "200 K": 0.958, "250 K": 1.12, "300 K": 1.24, "400 K": 1.4, "500 K": 1.49, "600 K": 1.54}}, "dielectric_response": {"method": "Perturbation theory in r²SCAN+rVV10 by our DFT code, on a shifted 2×2×2 mesh, with the ions' part from the harmonic modes at Γ. One soft mode can dominate that part in a cell.", "known_error": "These weren't themselves checked against measurements. In 356 oxide cells both constants were a median 2% above those of a method in VASP, whose static constant erred by about 25% against measured oxides. That one was 1.6 to 1.8 times too high for five of nine films with much La or Zr, and only 0.4 to 0.6 of the four highest measured constants, those of Nb₂O₅, SrTa₂O₆, LaLuO₃ and a bismuth borate.", "electronic_dielectric_constant": 3.1, "static_dielectric_constant": 10.5, "mean_born_charges_e": {"Al": 2.82, "Hf": 4.5, "O": -1.95}}, "run_times": ["r²SCAN+rVV10 relaxation, perturbation theory with a field and Allen–Feldman sums in our DFT code (103 atoms): 431 s on 16 vCPUs (AMD EPYC)."]}